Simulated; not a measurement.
{"formula": "NiAsS", "space_group": "P2_1/c", "property": "magnetic ground state among collinear orders", "method": {"name": "r²SCAN", "program": "dft", "known_error": "On metals of V to Ni other than oxides and halides in our tests, it told rightly whether a magnet has a net moment or is an antiferromagnet in 82 of 96, made strong magnets' net moments 14% too large on average, and gave moments to 13 of 22 that have no magnetic order. Its competing phases and elements may have used any of our builds. Put on one zero, their energies agreed within 0.13 meV per atom in nine of ten, but about one magnetic run in fifty ended in another state."}, "notes": ["The moments are spins alone, and a site's is that within a sphere whose radius is about 0.4 of its atom's shortest bond.", "Plain r²SCAN's moments in the antiferromagnetic metals that we tested were about right where the measured ones are large, but 1 to 2 μB too high where those are about 2 μB or less. Plain r²SCAN also gives moments, small or large, to many metals that have no magnetic order."], "caution": "Some of these results are doubtful; see the notes after them.", "values": {"magnetic_order": "antiferromagnetic", "kind_of_order_is_decided_in_this_method": false, "net_moment_μB_per_formula_unit": 0.0, "site_moments_μB": {"Ni": [0.37, -0.37], "S": [0.03, -0.03]}, "list_of_orders": [{"order": "the ground state's order (spins opposed in all of the Ni–Ni pairs at 3.46 Å, all at 3.71 Å, all at 4.01 Å and none at 4.05 Å)", "energy_meV_per_magnetic_atom": -0.2}, {"order": "parallel spins (0.5 μB on Ni)", "energy_meV_per_magnetic_atom": 0}, {"order": "spins opposed in none of the Ni–Ni pairs at 3.46 Å, all at 3.71 Å, none at 4.01 Å and none at 4.05 Å", "energy_meV_per_magnetic_atom": 0.9}, {"order": "spins opposed in all of the Ni–Ni pairs at 3.46 Å, none at 3.71 Å, all at 4.01 Å and none at 4.05 Å", "energy_meV_per_magnetic_atom": 2.6}]}, "structure": {"cell": {"a": 5.848, "b": 5.664, "c": 5.888, "beta": 104.41}, "sites": [["Ni", "4e", 0.2401, 0.0058, 0.2417], ["As", "4e", 0.3534, 0.6228, 0.1438], ["S", "4e", 0.1507, 0.1205, 0.8429]], "relaxed_in": "r²SCAN", "starting_structure": "a calculated one from the Alexandria database"}, "ground_state": {"method": "r²SCAN", "program": "dft", "energy_above_hull_meV_per_atom": 9}, "notes_on_the_results": {"notes": ["By their coarse meshes of k-points, the list's energies can be several meV off.", "The crystal lies 9 meV per atom above another structure of this formula, a measured one (COD 9012258) in space group P2_13.", "The magnetic order is undecided, since the lowest states are too close to rank with confidence. One of them has a net moment of 0.5 μB per formula unit, and the values are for another. Spins are opposed in all of the Ni–Ni pairs at 3.47 Å and in all at 3.73 Å. The spins form alternating (100) layers, 2.7 to 2.9 Å apart. DFT often gives a metal weak moments that the real one lacks, so this one's may not be real.", "This is the lowest state found from 14 collinear starts. The list's distances and energies, per Ni, are from rougher runs with fewer k-points, on the structure relaxed from parallel spins. With the two compared states relaxed and with the full k-points, this state lies 1.2 meV per Ni below parallel spins. The list leaves out further states, from +5.4 up."]}}